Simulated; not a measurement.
{"formula": "CrB", "space_group": "Cmcm", "property": "relaxed structure and ground state", "method": {"name": "optB86b-vdW", "program": "VASP 6.6.1", "in_general": "The crystal is relaxed with density functional theory in VASP, a plane-wave PAW code, using optB86b-vdW, a nonlocal van der Waals functional, with spin. DFT starts from a learned potential's guess (PET-MAD or PET-OMat) where that lies near the starting structure, and from the starting structure too where the guess goes far. A few collinear magnetic orders are tried wherever a moment survives, and the relaxation keeps the starting symmetry unless such an order lowers it. All this is at 0 K, for perfectly ordered crystals, without zero-point energy, spin–orbit coupling or a Hubbard U. VASP gives the energies, forces and stresses, and our own optimiser moves the atoms and the cell, with the stress corrected for the finite cutoff."}, "structure": {"cell": {"a": 2.915, "b": 7.815, "c": 2.906}, "sites": [["Cr", "4c", 0, 0.1458, 0.25], ["B", "4c", 0, 0.435, 0.25]], "relaxed_in": "optB86b-vdW", "starting_structure": "a measured one from the Crystallography Open Database", "before_relaxation": {"space_group": "Cmcm", "cell": {"a": 2.969, "b": 7.858, "c": 2.932}, "sites": [["Cr", "4c", 0, 0.1445, 0.25], ["B", "4c", 0, 0.435, 0.25]]}}, "values": {"volume_Å3_per_atom": 8.28, "density_g_per_cm3": 6.3, "formation_energy_eV_per_atom": -0.524, "band_gap_eV": 0.0, "magnetic_order": "none"}, "measured": ["Measured at an unlisted temperature: a = 2.969 Å, b = 7.858 Å and c = 2.932 Å (Wyckoff, Crystal Structures, volume 1, 1963; COD 9008948). The relaxed volume is 3.2% smaller. In the measured cell, the relaxed fractional coordinates put every atom within 0.01 Å of its measured place."], "notes_on_the_results": {"notes": ["Relaxed CrB: space group Cmcm, 4 atoms in the primitive cell, 8.28 Å³ per atom, 6.30 g/cm³", "Neighbours: Cr has 7 B (4 at 2.15, 2 at 2.20 and 1 at 2.26 Å) and 10 Cr (4 at 2.62, 2 at 2.70 and 4 at 2.91 Å). B has 2 B at 1.77 Å (110° apart) and 7 Cr (4 at 2.15, 2 at 2.20 and 1 at 2.26 Å).", "Formation energy: −0.524 eV per atom, from antiferromagnetic bcc Cr (space group Im-3m) and α-rhombohedral B (space group R-3m).", "Magnetism: no moments. No lower state came from starting with parallel or opposed spins.", "Band gap (optB86b-vdW): none, so it is a metal. The density of states at the Fermi level, averaged over about 0.1 eV, is 0.68 per eV per atom."]}, "run_times": {"this_calculation": ["VASP, optB86b-vdW single point, 21 runs (light settings): from 12 s (4 atoms, 756 k-points) to 3.8 min (8 atoms, 378 k-points, spin-polarised) on 16 vCPUs, summing to 24 min.", "The learned potential PET-OMat, finite-difference Hessian to precondition DFT's relaxation, 2 runs (4 atoms): 7 to 8 s each on 4 vCPUs (Intel Xeon).", "VASP, optB86b-vdW relaxation, 2 runs (4 atoms, 3 steps): 54 s (576 k-points) and 3.0 min (3,234 k-points) on 16 vCPUs.", "VASP, optB86b-vdW single point with band energies (4 atoms, 1,350 k-points, bands at 550 k-points): 63 s on 16 vCPUs (AMD EPYC).", "Together these used 7.8 vCPU-hours."]}}